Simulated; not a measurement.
{"formula": "CaAu2Zn2", "space_group": "I4/mmm", "property": "Bader charges", "method": {"name": "r²SCAN, with Bader's analysis of the density", "program": "our DFT code", "known_error": "In our tests on over 100 crystals, our DFT code's and VASP's mean charges of an element differed by 0.01 e in the median, and by about 0.3 e at most, in perchlorates, where our DFT code's match a calculation with all the electrons."}, "notes": ["A Bader charge is not an oxidation state: in a salt it's usually smaller, and in an alloy it also counts how the atoms share the space.", "Our own script averages the atoms' charges, and gives any maximum of the density on a bond between two like atoms of a non-metal or metalloid to those atoms.", "Electrons between the atoms, as in an electride, count as an atom's unless the density has a maximum there.", "The values leave out spin–orbit coupling."], "structure": {"cell": {"a": 4.048, "c": 12.134}, "sites": [["Ca", "2a", 0, 0, 0], ["Au", "4e", 0, 0, 0.3867], ["Zn", "4d", 0, 0.5, 0.25]], "relaxed_in": "r²SCAN", "starting_structure": "a calculated one from the Open Quantum Materials Database"}, "values": {"mean_charges_e": {"Ca": 1.47, "Au": -1.09, "Zn": 0.36}, "mean_basin_volumes_Å3": {"Ca": 14.0, "Au": 27.6, "Zn": 15.1}}, "ground_state": {"method": "r²SCAN", "program": "our DFT code", "energy_above_hull_meV_per_atom": 0, "magnetic_order": "none"}, "run_times": {"this_property": ["Our DFT code, r²SCAN single point with Bader charges (5 atoms, 864 k-points): 15 s on 4 vCPUs (AMD EPYC)."]}}